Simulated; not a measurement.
{"material": "amorphous HfAl₂O₅", "defect": "interstitial B", "method": "These results are calculated by density functional theory, in the hybrid HSE06 unless a key names another functional. The film is modelled by 6 periodic cells, with no surface, which were chosen from 8 for a low energy and a wide gap. First the learned potential PET-MAD-S 1.6 quenched them from the melt at about 70 K/ps, with springs to keep hot anions from pairing. r²SCAN then aged each by keeping whichever of over 100 local disturbances lowered it, and r²SCAN+rVV10 relaxed it to zero stress. Plain r²SCAN then relaxed its atoms once more. Each site is a random hollow of a cell. The film only relaxes about the defect, and isn't melted or annealed with it, so an impurity that was there during growth may be bonded otherwise. The search can move the defect by a bond or more, and to another place at each charge. Our plane-wave PAW DFT code relaxed each charge at fixed volume and spin, first in r²SCAN (500 eV) from distorted starts and from the neighbouring charges' structures, and then in HSE06 (450 eV) from the best of those, at the k-point (¼, ¼, ¼), with Γ too for the band edges. Spin–orbit coupling and zero-point motion are left out. Charged cells have Kumagai and Oba's correction, and vertical levels that of Gake et al., both in our own code, with the film's dielectric constants from perturbation theory in r²SCAN, at Γ in one to three of its cells.", "known_error": "In our tests, mostly on vacancies, H and main-group guests in oxides and nitrides, a site's thermodynamic level in HSE06 moved by 0.05 eV in VASP at the same structures (root mean square), by 0.2 in a cell four times as large, and by 0.2 with 60% more starts, which moved a mean of six sites by 0.1. Most hardly moved, and a few by 1 eV or more. Those starts moved HSE06's vertical levels by 0.4 eV, and formation energies in both HSE06 and r²SCAN by 0.2, apart from two sites in Si₃N₄. Where we compared them, HSE06's gaps of such cells lay from about 1.5 eV under measured ones (SiO₂ and AlN) to about 1 over (Nb₂O₅), so whether a level near an edge is in a real film's gap isn't settled.", "check_against_measurements": "In HSE06, eleven vertical levels in amorphous oxides were 0.9 eV from measured absorption, photoemission and detrapping energies (root mean square), which misses our bar of 0.6, though an absorption also has the attraction that these leave out. The error in a change was 1.2 eV, against 2.1 for predicting none. HSE06's thermodynamic levels in two silicate glasses failed against redox potentials in melts: under 80% of pairs were in order, and changes were worse than predicting none. A melt compensates each charge and these cells don't, and the errors follow the defect's charge, by about 1 eV for each unit.", "definitions": "A level is the Fermi level at which two relaxed charges are equal in energy, whatever barrier lies between them. A vertical level keeps the atoms of its first charge, and has no attraction between electron and hole. Each method's edges are its own highest filled and lowest empty levels of the same cell with nothing added. They can be tail states, and they and the film's own traps can lie on the miscoordinated atoms that a fast quench leaves. U is the level at which a charge gains an electron less that at which it loses one. It is given only at sites where every carrier is on or beside the defect, and the spin on the B changes in both steps with no bond between anions made or broken, so its mean needn't be the difference of the mean levels. A carrier counts as spread if under about half of it lies in a sphere of 15 atoms' volume. So small a cell can't hold a shallow, hydrogen-like state. A state with no unpaired electron is spin-restricted. Each method has its own state of each charge, which is the lowest that it found, except that one with a spread carrier has to be 0.7 eV lower to count, and one with a carrier trapped elsewhere 0.5 eV. Charges that weren't tried can be lower, as the film itself can trap further carriers. A bond is any contact within 0.45 Å of the covalent radii's sum that no third atom bridges at over 80°. Formation energies have the Fermi level at the method's own valence edge, and exchange atoms with α-rhombohedral B. They leave out what the glass itself gained, where undoing the defect shows a gain. If the B held all the change, its formal valence would be the charge. An atom's spin or share is that in its Voronoi cell.", "charges_tried": ["+3", "+2", "+1"], "site": "5 of 6", "place_angstrom": [3.52, 11.26, 7.48], "the_host_cells_atoms_by_number_of_bonds_in_r2scan": {"Al": {"4": 15, "5": 12, "6": 1}, "Hf": {"5": 1, "6": 10, "7": 3}, "O": {"2": 6, "3": 56, "4": 8}}, "structure_before_relaxing_made_from_the_r2scan_host": {"lattice_angstrom": [[10.618, 0.159, -0.004], [0.159, 11.308, 0.23], [-0.005, 0.229, 10.898]], "positions_angstrom": {"Al1": [0.99, 9.96, 5.15], "Al2": [2.52, 11.26, 3.13], "Al3": [4.6, 9.72, 4.42], "Al4": [9.24, 10.96, 9.61], "Al5": [4.25, 2.27, 3.97], "Al6": [3.45, 5.4, 7.94], "Al7": [0.37, 10.29, 1.71], "Al8": [7.95, 9.86, 1.03], "Al9": [1.33, 5.86, 6.26], "Al10": [2.02, 4.98, 10.68], "Al11": [8.77, 0.58, 6.3], "Al12": [4.76, 6.37, 10.6], "Al13": [8.96, 1.45, 0.62], "Al14": [5.3, 5.09, 2.77], "Al15": [1.32, 0.73, 10.4], "Al16": [6.18, 1.04, 2.01], "Al17": [0.28, 8.64, 10.12], "Al18": [4.34, 3.21, 1.13], "Al19": [1.11, 1.17, 5.49], "Al20": [1.08, 3.37, 8.15], "Al21": [9.32, 8.65, 3.55], "Al22": [3.36, 9.65, 9.55], "Al23": [10.14, 5.83, 8.77], "Al24": [3.46, 7.29, 4.1], "Al25": [6.49, 0.38, 4.96], "Al26": [2.28, 7.64, 0.85], "Al27": [2.99, 8.5, 6.92], "Al28": [2.62, 1.19, 8.22], "Hf29": [7.99, 7.47, 10.2], "Hf30": [9.93, 8.75, 7.07], "Hf31": [6.82, 5.94, 7.63], "Hf32": [9.13, 1.92, 3.62], "Hf33": [6.51, 9.34, 7.4], "Hf34": [1.32, 2.82, 2.35], "Hf35": [6.52, 7.05, 4.59], "Hf36": [5.72, 0.67, 9.84], "Hf37": [5.57, 2.73, 7.17], "Hf38": [8.48, 2.88, 8.6], "Hf39": [5.12, 9.12, 1.51], "Hf40": [1.18, 5.87, 3.1], "Hf41": [9.1, 4.32, 5.71], "Hf42": [8.8, 5.41, 2.33], "O43": [9.84, 7.03, 2.91], "O44": [-0.4, 8.75, 5.03], "O45": [10.76, 5.18, 5.09], "O46": [4.16, 9.29, 8.01], "O47": [4.97, 4.94, 0.99], "O48": [6.89, 5.74, 3.03], "O49": [3.45, 5.52, 9.72], "O50": [10.42, 11.64, 10.9], "O51": [6.49, 10.65, 1.79], "O52": [8.18, 5.79, 0.59], "O53": [8.33, 10.14, 6.82], "O54": [2.52, 7.51, 2.63], "O55": [5.89, 7.5, 6.52], "O56": [1.64, 2.17, 9.41], "O57": [6.76, 1.24, 6.45], "O58": [10.59, 6.75, 7.27], "O59": [5.05, 4.78, 7.62], "O60": [10.23, 1.65, 1.87], "O61": [4.64, 5.96, 4.13], "O62": [2.31, 4.28, 3.22], "O63": [3.49, 8.68, 5.24], "O64": [6.07, 6.77, 9.51], "O65": [2.81, 6.82, 7.22], "O66": [4.97, 3.37, 2.82], "O67": [10.62, 11.42, 5.97], "O68": [7.7, 8.43, 4.06], "O69": [5.77, 10.23, 5.6], "O70": [8.99, 0.97, 8.14], "O71": [7.84, 5.96, 5.76], "O72": [7.95, 7.96, 8.06], "O73": [8.13, 0.37, 4.42], "O74": [9.1, 2.97, 10.39], "O75": [4.14, 7.57, 0.55], "O76": [10.39, 9.83, 8.73], "O77": [0.83, 8.78, 0.91], "O78": [2.26, -0.05, 4.84], "O79": [2.14, 8.4, 9.92], "O80": [8.38, 5.52, 8.87], "O81": [8.55, 3.84, 3.77], "O82": [9.14, 2.3, 5.74], "O83": [1.06, 10.2, 3.36], "O84": [5.16, 8.28, 3.45], "O85": [6.88, 8.38, 0.8], "O86": [0.81, 4.68, 9.48], "O87": [9.29, 9.92, 2.24], "O88": [1.63, 1.9, 6.98], "O89": [1.64, 6.0, 0.91], "O90": [4.33, 1.43, 8.38], "O91": [7.76, 1.75, 1.97], "O92": [5.18, 1.71, 0.68], "O93": [10.57, 4.48, 2.12], "O94": [4.48, 10.43, 10.74], "O95": [1.75, 0.12, 1.15], "O96": [4.0, 10.35, 2.89], "O97": [7.82, 0.41, 10.65], "O98": [10.08, 7.26, 9.83], "O99": [0.55, 2.11, 4.11], "O100": [2.31, 11.07, 9.36], "O101": [10.04, 3.94, 7.63], "O102": [2.12, 4.47, 7.22], "O103": [8.93, 9.39, 10.57], "O104": [7.35, 3.9, 7.08], "O105": [2.63, 3.32, 0.68], "O106": [5.53, 1.03, 3.66], "O107": [4.38, 2.61, 5.63], "O108": [2.01, 6.57, 4.81], "O109": [2.95, 1.66, 2.95], "O110": [6.58, 10.49, 9.0], "O111": [6.56, 2.34, 9.05], "O112": [1.36, 9.09, 6.71], "B113": [3.52, 11.26, 7.48]}}, "gap_in_hse06_ev": 5.74, "gap_in_r2scan_ev": 4.64, "levels": [{"charges": "+3/+2", "above_valence_edge_in_hse06_ev": 4.29, "below_conduction_edge_in_hse06_ev": 1.45, "above_valence_edge_in_r2scan_ev": 3.35}, {"charges": "+2/+1", "above_valence_edge_in_hse06_ev": 3.04, "below_conduction_edge_in_hse06_ev": 2.7, "above_valence_edge_in_r2scan_ev": 2.28}, {"charges": "+3/+1", "above_valence_edge_in_hse06_ev": 3.67, "below_conduction_edge_in_hse06_ev": 2.07, "above_valence_edge_in_r2scan_ev": 2.81}], "vertical_levels": [{"from_charge": "+2", "to_charge": "+3", "above_valence_edge_in_hse06_ev": 1.65, "below_conduction_edge_in_hse06_ev": 4.09}, {"from_charge": "+2", "to_charge": "+1", "above_valence_edge_in_hse06_ev": 5.71, "below_conduction_edge_in_hse06_ev": 0.04}, {"from_charge": "+1", "to_charge": "+2", "above_valence_edge_in_hse06_ev": 0.54, "below_conduction_edge_in_hse06_ev": 5.2}], "u_by_charge_in_hse06_ev": {"+2": -1.24}, "states_in_hse06": [{"charge": "+3", "unpaired_electrons": 0, "lowest_of_the_charges_tried_at_fermi_levels": "below 3.67 eV", "formation_energy_in_r2scan_ev": -7.13, "correction_included_in_hse06_ev": 1.28, "bonds_of_the_added_B": "O at 1.33, O at 1.40, O at 1.41 Å", "unpaired_electrons_tried_in_either_method": [0], "starts": {"HSE06": 1, "r²SCAN": 14}, "largest_force_ev_per_angstrom": 0.019, "relaxed_positions_of_atoms_that_moved_over_0.15_angstrom": {"Al1": [0.87, 10.06, 5.22], "Al2": [2.64, 11.31, 2.85], "Al3": [4.42, 9.84, 4.51], "Al5": [4.32, 2.16, 3.83], "Al7": [0.38, 10.41, 1.81], "Al11": [8.63, 0.48, 6.3], "Al19": [0.28, 1.76, 5.97], "Al20": [1.15, 3.49, 8.36], "Al23": [10.18, 6.03, 8.87], "Al25": [6.52, 0.22, 4.86], "Al28": [2.72, 1.06, 8.23], "Hf29": [7.93, 7.6, 10.29], "Hf37": [5.67, 2.62, 7.25], "O45": [10.72, 5.12, 5.3], "O56": [1.73, 2.11, 9.26], "O57": [6.71, 1.16, 6.32], "O60": [10.29, 1.46, 1.91], "O78": [3.1, -0.03, 4.98], "O80": [8.69, 5.16, 8.51], "O83": [1.21, 10.48, 3.51], "O88": [2.08, 1.4, 6.6], "O98": [10.01, 7.34, 9.96], "O101": [10.44, 3.12, 7.37], "O107": [4.09, 2.09, 5.58], "B113": [3.26, 12.41, 5.91]}}, {"charge": "+2", "unpaired_electrons": 1, "carriers": "on or beside the defect", "formation_energy_in_r2scan_ev": -3.78, "correction_included_in_hse06_ev": 0.57, "bonds_of_the_added_B": "O at 1.41, O at 1.47, O at 1.49 Å", "atoms_with_most_spin": [{"atom": "B113", "spin": 0.48}, {"atom": "Al28", "spin": 0.17, "from_the_added_atom_angstrom": 2.2, "bonds": "O at 1.75, O at 1.77, O at 1.82, O at 1.85 Å"}], "unpaired_electrons_tried_in_either_method": [1], "starts": {"HSE06": 1, "r²SCAN": 20}, "largest_force_ev_per_angstrom": 0.034, "relaxed_positions_of_atoms_that_moved_over_0.15_angstrom": {"Al1": [0.85, 10.07, 5.19], "Al2": [2.65, 11.35, 2.89], "Al3": [4.39, 9.89, 4.51], "Al5": [4.26, 2.12, 3.92], "Al7": [0.39, 10.45, 1.78], "Al11": [8.62, 0.49, 6.3], "Al18": [4.21, 3.18, 1.21], "Al19": [0.28, 1.77, 5.92], "Al20": [1.17, 3.46, 8.29], "Al23": [10.19, 6.02, 8.86], "Al25": [6.49, 0.24, 4.9], "Al28": [2.77, 0.99, 8.07], "Hf29": [7.93, 7.59, 10.29], "Hf37": [5.65, 2.62, 7.27], "O45": [10.71, 5.16, 5.24], "O51": [6.47, 10.72, 1.66], "O56": [1.74, 2.07, 9.17], "O60": [10.25, 1.43, 1.9], "O64": [6.13, 6.62, 9.56], "O78": [3.11, 0.05, 4.83], "O80": [8.68, 5.19, 8.53], "O82": [9.06, 2.22, 5.64], "O83": [1.2, 10.49, 3.49], "O88": [1.98, 1.52, 6.52], "O90": [4.42, 1.46, 8.53], "O98": [10.02, 7.33, 9.96], "O99": [0.44, 2.19, 4.17], "O101": [10.4, 3.21, 7.32], "O107": [4.16, 2.1, 5.68], "O109": [2.95, 1.73, 2.82], "B113": [3.35, 12.29, 6.11]}}, {"charge": "+1", "unpaired_electrons": 0, "carriers": "on or beside the defect", "lowest_of_the_charges_tried_at_fermi_levels": "above 3.67 eV", "formation_energy_in_r2scan_ev": -1.5, "correction_included_in_hse06_ev": 0.2, "bonds_of_the_added_B": "O at 1.38, O at 1.46, Al at 2.13 Å", "other_minima": [{"uncorrected_energy_over_this_in_hse06_ev": 0.25, "unpaired_electrons": 0}], "unpaired_electrons_tried_in_either_method": [0, 2], "starts": {"HSE06": 2, "r²SCAN": 39}, "largest_force_ev_per_angstrom": 0.029, "relaxed_positions_of_atoms_that_moved_over_0.15_angstrom": {"Al1": [0.84, 9.93, 5.12], "Al2": [2.65, 11.28, 2.73], "Al3": [4.5, 9.9, 4.44], "Al5": [4.22, 1.93, 3.92], "Al14": [5.2, 5.01, 2.87], "Al15": [1.35, 0.69, 10.2], "Al18": [4.24, 3.13, 1.26], "Al19": [0.43, 1.62, 5.71], "Al28": [2.68, 1.09, 7.92], "O47": [4.89, 4.86, 1.09], "O60": [10.29, 1.41, 1.85], "O66": [4.85, 3.3, 2.99], "O68": [7.64, 8.38, 3.93], "O78": [3.42, 0.22, 4.76], "O82": [9.32, 2.29, 5.78], "O83": [1.25, 10.43, 3.45], "O88": [1.42, 2.06, 6.98], "O90": [4.36, 1.56, 8.54], "O95": [1.78, -0.02, 0.92], "O96": [4.08, 10.35, 2.75], "O100": [2.34, 11.04, 9.19], "O106": [5.69, 0.97, 3.59], "O107": [4.23, 2.12, 5.72], "O109": [2.97, 1.66, 2.69], "B113": [3.68, 12.18, 6.2]}}]}